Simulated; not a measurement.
{"formula": "Cd2InPaO6", "space_group": "R3", "property": "effective masses", "method": {"name": "r²SCAN without spin–orbit coupling or phonons, as the bare bands' conductivity masses, averaged over each edge's carriers at 300 K", "program": "The DFT code and BoltzTraP2 26.3.1", "known_error": "We have no test on f bands, whose masses depend strongly on the functional."}, "notes": ["A carrier's mass is the harmonic mean over directions.", "The distance to the next band is the least at one k-point, among the states within 0.1 eV of the edge.", "In reality an actinide's 5f bands are much changed by spin–orbit coupling and by correlation, which are left out, so the figures for any edge that is made of them are only a rough guide.", "Coordinates of k are in the reciprocal axes of the conventional cell.", "The remaining notes are on the crystal's structure and ground state.", "Few compounds of Pa have been made, so a missing competing phase is likelier than usual.", "Where empty 5f levels set the gap, that in r²SCAN can be far narrower than a hybrid functional's, and we haven't tested it against measurement.", "With spin–orbit coupling a gap in r²SCAN is usually too narrow, so it needn't be nearer the real one than the gap without."], "values": {"electron_mass_mₑ": 0.49, "electron_masses_by_direction_mₑ": {"in the ab plane": 0.48, "along c": 0.52}, "electron_density_of_states_mass_mₑ": 0.49, "effective_density_of_conduction_states_at_300_K_per_cm3": 8.5e+18, "conduction_bottom_at": "Γ", "distance_to_the_next_conduction_band_eV": 0.73, "hole_mass_mₑ": 1.3, "hole_masses_by_direction_mₑ": {"in the ab plane": 1.4, "along c": 1.2}, "hole_density_of_states_mass_mₑ": 3.7, "effective_density_of_valence_states_at_300_K_per_cm3": 1.8e+20, "valence_top_at": "zone-boundary point k = (0.5, 0, 0.5)", "distance_to_the_next_valence_band_eV": 0.27}, "structure": {"cell": {"a": 5.678, "c": 14.945}, "sites": [["Cd", "3a", 0, 0, 0], ["Cd", "3a", 0, 0, 0.4992], ["In", "3a", 0, 0, 0.7191], ["Pa", "3a", 0, 0, 0.2185], ["O", "9b", 0.051, 0.6977, 0.2912], ["O", "9b", 0.0525, 0.3516, 0.7909]], "relaxed_in": "r²SCAN", "starting_structure": "a calculated one from the Alexandria database"}, "ground_state": {"method": "r²SCAN", "program": "dft", "energy_above_hull_meV_per_atom": 52, "magnetic_order": "none"}, "run_times": {"this_property": ["r²SCAN single point with band energies (10 atoms, 4×4×4 k-mesh, bands at 74 k-points): 25 s on 4 vCPUs (Intel Xeon).", "r²SCAN single point with band energies, 4 runs (10 atoms, 4×4×4 k-mesh): from 5 s (bands at 260 k-points) to 25 s (bands at 320 k-points) on 16 vCPUs, summing to 58 s.", "BoltzTraP2, band interpolation and Boltzmann transport (10 atoms, 4 bands, 589 irreducible k-points): 7 s on 4 vCPUs (AMD EPYC).", "Together these used 18 vCPU-minutes."]}}